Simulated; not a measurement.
{"formula": "MoP", "space_group": "P-6m2", "property": "vacancy", "of": {"defect": "P vacancy", "charge": 0}, "method": {"name": "r²SCAN supercell, relaxed in a fixed cell", "program": "dft", "known_error": "In 25 pure metals the vacancy's energy was 0.3 eV from the measured one on average and up to 1.1 eV off; no alloy or metallic compound was checked, and of magnetic compounds only two oxides, whose O vacancies were 0.3 and 0.9 eV too high."}, "notes": ["It is in a supercell of 54 atoms that repeats every 9.5 Å.", "In the compound the chemical potential of P is at most its element's, and wherever it is lower, the vacancy costs less by as much."], "values": {"formation_energy_with_its_atom_put_in_its_element_eV": 3.18, "the_same_with_no_atom_moved_eV": 3.52, "element_as": "black P (space group Cmce; measured enthalpies start from red P or else from white P, which lies higher)", "change_of_net_moment_muB": 0.0}, "structure": {"cell": {"a": 3.235, "c": 3.182}, "sites": [["Mo", "1a", 0, 0, 0], ["P", "1d", "1/3", "2/3", 0.5]], "relaxed_in": "r²SCAN", "starting_structure": "a measured one from the Crystallography Open Database"}, "ground_state": {"method": "r²SCAN", "program": "dft", "energy_above_hull_meV_per_atom": 0, "magnetic_order": "none"}, "notes_on_the_results": {"notes": ["Relaxing moves the nearest atoms: 6 Mo by 0.01 Å outwards on average.", "A learned potential (PET-OMat) gave DFT its first guess, and found no other low minimum by pushing the atoms around this vacancy."]}, "run_times": {"this_property": ["The learned potential PET-OMat, relaxations of a supercell with a vacancy (53 atoms, 1 defect position): 28 s on 16 vCPUs (AMD EPYC).", "r²SCAN relaxation in a fixed cell, 2 runs (3×3×3 k-mesh, 4 steps): 48 s (53 atoms) and 1.7 min (54 atoms) on 16 vCPUs.", "r²SCAN single point, 3 runs (53 atoms): from 47 s (3×3×3 k-mesh, spin-polarised) to 1.8 min (6×6×6 k-mesh) on 16 vCPUs, summing to 4.2 min.", "r²SCAN single point, 3 runs: from 2 s (2 atoms, 9×9×9 k-mesh) to 2.0 min (53 atoms, 3×3×3 k-mesh) on 4 vCPUs, summing to 2.1 min.", "Together these used 2.1 vCPU-hours.", "Its runs, timed or not, include those on the perfect crystal, but not any shared ones behind its element's energy."]}}